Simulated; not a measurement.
{"fragment": "AlCl2", "formula": "AlCl2", "face": "Al₃Sc(111)", "about": "Part of a network of reactions for the thermal atomic layer deposition of Al3Sc on itself. The slab was cut from the crystal at rev-vdW-DF2's lattice (a = 4.094 Å), and is 7.3 Å thick, with its lowest 50% of atoms held and Al and Sc outermost. In rev-vdW-DF2 it had the lowest surface energy of 9 endings of 5 low-index faces that aren't polar, each in its smallest cell, at chemical potentials midway between those of the film's equilibria with its two neighbouring solids. In rev-vdW-DF2's tests of this slab with Cl, CO and an adatom, a finer k-mesh than the energies' moved an energy of adsorption by up to 0.03 eV (2.3%), a wider cell (where the site was the same) by 0.04 eV (2.8%), and more held layers by 0.11 eV (7.6%), where the percentages are of those energies' mean size.", "method": "Plane-wave PAW DFT. rev-vdW-DF2 made the structures and vibrations, from starts that learned potentials proposed, and r²SCAN+rVV10, optB88-vdW and RPBE are single points on those structures. optB88-vdW is close kin to rev-vdW-DF2, so their agreement shows little, and RPBE has no dispersion, so it binds large fragments too weakly. A star marks what is adsorbed. Each fragment is alone in its cell on a clean face, where a film that grows is crowded and rough. Energies are electronic, with no zero-point energy unless they say so. The slab is Al48Sc16, with its lowest 32 atoms held, in a cell of 1.16 nm² by 25 Å, with a dipole correction. Its k-mesh is 2×2 shifted for structures and 3×3 shifted for energies, which are extrapolated from a Gaussian smearing of 0.2 eV. Each energy had a search for lower electronic states. rev-vdW-DF2's also tested for a magnet, and the other methods have spin only where it found one. Free molecules and solids were relaxed in rev-vdW-DF2 too, in cells and meshes of their own, and each method has one cutoff for them and the slab. Atoms count as bonded within 1.22 times the sum of their covalent radii plus 0.1 Å, and hollows of different stacking aren't told apart. Wavenumbers are with the slab held still, so by the reduced mass the stretch of a bond to one of its atoms is too low, by up to about half where that atom is much the lighter.", "search": "The learned potential PET-MAD relaxed 112 starts, which were made by docking it at random sites. It then tried 64 changes to the lowest. Another learned potential relaxed 144 more starts. DFT relaxed 5 of the proposed structures.", "known_errors": ["Against 9 binding energies of H, O and small molecules on Ru, Rh and Ir, derived from measurements, the mean absolute error was 0.33 eV (29% of the mean size) in rev-vdW-DF2, 0.49 (43%) in r²SCAN+rVV10, 0.33 (29%) in optB88-vdW and 0.29 (25%) in RPBE. In rev-vdW-DF2, all of them were too strong. RPBE's error is mostly that of NH₃ and two alkanes, which it binds too weakly or not at all. In rev-vdW-DF2, 7 differences between them of over 0.2 eV (0.61 on average) were 25% off, and 100% had the right sign. So rev-vdW-DF2 missed our pass mark (0.2 eV and 25%, with differences under 50% off and 85% right in sign). Trends between faces are barely tested. No measured case had a halogen, a precursor or a large ligand, or was on Mo or a compound.", "In all 26 whole reactions that were checked against tabulated enthalpies (of metal halides, carbonyls and RuO₄), all four methods put the way from the gaseous precursor to the film too far uphill, by a mean 1.6 to 1.9 eV a molecule (47% to 57% of the mean size). Their spread doesn't show this error, and how it's shared among the steps is unknown.", "A random 75 early fragments were searched again, about three times as hard and from another seed. In rev-vdW-DF2 that found a state over 0.1 eV lower (3% of a mean formation energy) in 6 of them, by at most 0.8 eV. The larger ones among them had had about 50 to 65 starts on PET-MAD, where later ones have 112."], "first_starts_that_became_something_else_on_PET-MAD": {"AlCl* + Cl*": 6, "Al* + 2 Cl*": 3}, "formation_energy_eV": {"reaction": "Al(solid) + 2 HCl(g) → AlCl2* + H2(g)", "rev-vdW-DF2": -3.29, "r²SCAN+rVV10": -3.43, "optB88-vdW": -3.52, "RPBE": -2.71, "range": "0.81 eV, 25% of their mean size (0.23 eV without RPBE)", "signs": "agree"}, "in_rev-vdW-DF2": {"bonded": "Al to 2 Al and 1 Sc; Cl to 1 Sc", "bonds_to_the_slab_Å": {"Al1–Al(s)": [2.65, 2.66], "Al1–Sc(s)": [2.96], "Cl3–Sc(s)": [2.64]}, "own_bonds_Å": {"Al1–Cl2": 2.12, "Al1–Cl3": 2.25}, "bader_charge_e": -0.58, "bader_charges_e": {"Al1": 1.04, "Cl2": -0.81, "Cl3": -0.82}, "work_function_eV": {"clean": 4.43, "with_it": 4.93}, "d_band_centre_of_the_bonded_atoms_when_clean_eV": 1.95, "largest_move_of_a_slab_atom_Å": 0.2, "wavenumbers_cm-1": "39 49 62 87 143 147 188 354 519", "poses_and_their_eV_above_it_on_the_structures_mesh": [["Al to 2 Al and 1 Sc; Cl to 1 Sc", 0.0], ["Al to 2 Al and 1 Sc; Cl to 1 Sc", 0.02], ["Al to 3 Al and 2 Sc; Cl to 1 Sc (×2)", 0.34]], "structure_Å": "Al1 0.00 0.00 2.02; Cl2 0.01 -1.25 3.72; Cl3 -0.02 2.16 2.65; Sc(s) -0.01 2.17 0.01; Al(s) -1.57 -0.33 -0.11; Al(s) 1.54 -0.32 -0.11"}, "run_times": ["a search for a fragment's poses with the learned potential PET-MAD (67 atoms): 422 s on 16 vCPUs (AMD EPYC).", "relaxations with a learned potential, and not DFT (67 atoms): 9 s on one shared H100.", "rev-vdW-DF2 relaxation of a slab, 6 runs (64 to 67 atoms): 17 to 147 s each on 16 vCPUs (AMD EPYC, Intel Xeon).", "rev-vdW-DF2 single point on a slab, with a search for lower electronic states, 3 runs (64 to 67 atoms): 14 to 253 s each on 16 vCPUs (AMD EPYC).", "r²SCAN+rVV10 single point on a slab, with a search for lower electronic states, 2 runs (64 to 67 atoms): 59 to 104 s each on 16 vCPUs (AMD EPYC).", "optB88-vdW single point on a slab, with a search for lower electronic states, 2 runs (64 to 67 atoms): 23 to 39 s each on 16 vCPUs (AMD EPYC).", "RPBE single point on a slab, with a search for lower electronic states, 2 runs (64 to 67 atoms): 12 to 25 s each on 16 vCPUs (AMD EPYC).", "rev-vdW-DF2 force constants of an adsorbate by finite differences in the DFT code (67 atoms): 201 s on 16 vCPUs (AMD EPYC)."]}